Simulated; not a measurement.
{"formula": "LiYO2", "space_group": "P2_1/c", "property": "relaxed structure and formation energy", "method": {"name": "r²SCAN", "program": "dft", "known_error": "On oxides and halides in our tests, it missed measured formation enthalpies by 0.07 eV per atom and volumes by 1% on average. Its competing phases and elements may have used any of our builds. Put on one zero, their energies agreed within 0.13 meV per atom in nine of ten, but about one magnetic run in fifty ended in another state."}, "notes": ["A learned potential took the relaxation's first steps, and DFT finished it. No distortion of lower symmetry was looked for, except any that an order of spins or orbitals brings, so the crystal may be unstable against one.", "The hull is built from a list of measured and predicted phases of these elements, in the same method. Most of those were relaxed by a learned potential and then loosely by DFT, which in a few left the potential's cell as it was.", "In our tests the cohesive energies of 22 transition metals missed by 0.4 eV per atom on average, and a compound carries its elements' errors in proportion.", "A label such as O1 counts that element's sites, in the structure's order.", "The formation energy is relative to bcc Li, hcp Y (ferromagnetic in r²SCAN, unlike the real metal; the moments lower that metal by about 40 meV per Y atom) and O₂ molecules.", "A real form can lie above another if it is made at high pressure or temperature. DFT can also misrank two forms, as r²SCAN puts rutile above anatase, and hcp Co above bcc.", "The gap in r²SCAN is typically 20 to 30% too narrow, by our tests."], "values": {"formation_energy_eV_per_atom": -3.159, "energy_above_hull_meV_per_atom": 15, "cohesive_energy_eV_per_atom": 6.0, "band_gap_eV": 4.85, "gap_is_direct": true, "least_direct_gap_eV": 4.85, "density_g_per_cm3": 4.1, "volume_Å3_per_atom": 12.96, "magnetic_order": "none", "dimensions_of_bonding": 3, "is_polar": false, "nearest_neighbours_Å": {"Li–O": 1.89, "Y–O": 2.2}, "neighbours": {"Li": "3 O (1 at 1.89, 1 at 1.96 and 1 at 1.99 Å) [LiO₃, with angles of 102, 105 and 152°]", "Y": "6 O at 2.20 to 2.35 Å [YO₆ octahedron, angles 79 to 105°]", "O1": "2 Li at 1.96 and 1.99 Å (159° apart) and 3 Y (1 at 2.29, 1 at 2.34 and 1 at 2.35 Å)", "O2": "1 Li at 1.89 Å and 3 Y (1 at 2.20, 1 at 2.22 and 1 at 2.28 Å)"}, "shortest_distances_of_other_pairs_Å": {"Li–Y": 2.91, "Li–Li": 3.34, "Y–Y": 3.43}, "lowest_mixture_of_other_formulas": [{"formula": "Y2O3", "space_group": "Ia-3", "share_of_atoms": 0.625, "formation_energy_eV_per_atom": -3.871, "structure_is_from": "the Materials Project"}, {"formula": "Li2O", "space_group": "Fm-3m", "share_of_atoms": 0.375, "formation_energy_eV_per_atom": -1.982, "structure_is_from": "the Materials Project"}], "energy_above_that_mixture_meV_per_atom": 4}, "measured": ["Measured at an unlisted temperature: a = 6.120 Å, b = 6.185 Å, c = 6.210 Å and β = 118.80° (Comptes Rendus Hebdomadaires des Seances de l'Academie des Sciences 255, 1135, 1962; COD 1008941). The relaxed volume is 0.7% larger. Only the cell is compared, since that entry's coordinates are uncertain.", "Measured on LiYO2 (phase not stated): density 4.12 g/cm³.", "Measured: volume 12.87 Å³/atom (diffraction)."], "structure": {"cell": {"a": 6.2, "b": 6.099, "c": 6.31, "beta": 119.65}, "sites": [["Li", "4e", 0.203, 0.1596, 0.4259], ["Y", "4e", 0.2693, 0.6321, 0.5254], ["O", "4e", 0.0487, 0.6063, 0.7371], ["O", "4e", 0.4839, 0.1772, 0.1458]], "relaxed_in": "r²SCAN", "before_relaxation": {"source": "a calculated one from the Materials Project", "space_group": "P2_1/c", "cell": {"a": 6.194, "b": 6.103, "c": 6.297, "beta": 119.63}, "sites": [["Li", "4e", 0.2049, 0.1587, 0.4289], ["Y", "4e", 0.2685, 0.6318, 0.5243], ["O", "4e", 0.0477, 0.607, 0.7367], ["O", "4e", 0.4851, 0.1761, 0.1479]]}}, "notes_on_the_results": {"notes": ["Through its 3 O, Li shares edges with 2 Y, and corners with 2 Li (Li–O–Li 159°) and 5 Y. Through its 6 O, Y shares edges with 2 Li and 4 Y, and corners with 5 Li and 4 Y (Y–O–Y 142 to 162°).", "The crystal lies 15 meV per atom above another structure of this formula, one built by analogy with a form of LiDyO₂, in space group Pnma. That structure has a formation energy of −3.174 eV per atom and 12.4 Å³ per atom, and is listed with 16 atoms in its primitive cell. On its own mesh of k-points, that structure's gap is 5.3 eV in r²SCAN.", "The relaxed crystal is itself among the listed phases, one from the Materials Project, and the Materials Project or the COD lists a sample in its space group.", "No moments survive from a start with parallel spins.", "The band gap is direct, at Γ. The valence bands are as high at a point near k = (0.24, 0, −0.3), to within 0.01 eV. Here k is in the reciprocal axes of the conventional cell."]}, "run_times": {"relaxation_and_ground_state": ["The learned potential PET-MAD, first guess at the structure, which DFT may not use (16 atoms): 10 s on 4 vCPUs (AMD EPYC).", "r²SCAN single point (16 atoms, 48 k-points, spin-polarised): 13 s on 4 vCPUs (AMD EPYC).", "r²SCAN single point (16 atoms, 180 k-points): 6 s on 16 vCPUs (AMD EPYC).", "r²SCAN relaxation (16 atoms, 48 k-points, 6 steps): 7 s on 16 vCPUs (AMD EPYC).", "r²SCAN single point with band energies (16 atoms, 48 k-points, bands at 86 k-points): 7 s on 16 vCPUs (AMD EPYC).", "r²SCAN single point with band energies, 2 runs (16 atoms, 48 k-points): 10 s (bands at 19 k-points) and 11 s (bands at 28 k-points) on 4 vCPUs (AMD EPYC).", "Together these used 8.3 vCPU-minutes."]}}